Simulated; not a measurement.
{"formula": "Fr2YbF6", "space_group": "P-62m", "property": "magnetic ground state among collinear orders", "method": {"name": "r²SCAN", "program": "dft", "known_error": "On compounds of Ce, Yb and the actinides in our tests, it told rightly whether a magnet has a net moment or is an antiferromagnet in 29 of 41, and gave moments to 30 of 43 that have no magnetic order."}, "notes": ["The moments are spins alone, and a site's is that within a sphere whose radius is about 0.4 of its atom's shortest bond.", "A label such as F1 counts that element's sites, in the structure's order.", "The values with spin–orbit coupling rest on a further run, with no atom moved and the spins started along c. All the others leave it out.", "Nearly all the compounds of Fr from which the hull is built are copies of like elements' compounds, so a missing competing phase is likelier than usual.", "r²SCAN binds trivalent Yb too weakly, by about 0.6 eV for each Yb atom beyond its usual error, and divalent YbCl₂ by 0.4, in our tests against measurement. It also puts Yb's filled 4f levels too high, which narrows the gap of a compound of divalent Yb or closes it.", "r²SCAN can give a metal moments that are too large, or that the real one lacks, and can choose the wrong order."], "caution": "Some of these results are doubtful; see the notes after them.", "values": {"magnetic_order": "antiferromagnetic", "kind_of_order_is_decided_in_this_method": false, "net_moment_μB_per_formula_unit": 0.0, "site_moments_μB": {"Yb": [1.16, -1.16], "F1": [0.28, -0.28, 0.1, -0.1], "F2": [0.14, -0.14, 0.05, -0.05]}, "with_spin_orbit": {"sizes_of_spin_moments_μB": {"Yb": 1.1, "F": {"from": 0.05, "to": 0.25}}}, "without_it_on_the_same_k_points": {"sizes_of_spin_moments_μB": {"Yb": 1.16, "F": {"from": 0.05, "to": 0.28}}}, "list_of_orders": [{"order": "parallel spins", "energy_meV_per_magnetic_atom": 0}, {"order": "spins opposed in none of the Yb–Yb pairs at 3.71 Å and all at 7.21 Å", "energy_meV_per_magnetic_atom": 10.1}, {"order": "the ground state's order (spins opposed in none of the Yb–Yb pairs at 3.71 Å and half at 7.21 Å)", "energy_meV_per_magnetic_atom": 16.2}, {"order": "spins opposed in half of the Yb–Yb pairs at 3.71 Å and none at 7.21 Å", "energy_meV_per_magnetic_atom": 38}, {"order": "spins opposed in all of the Yb–Yb pairs at 3.71 Å and none at 7.21 Å", "energy_meV_per_magnetic_atom": 68}]}, "structure": {"cell": {"a": 7.245, "c": 3.71}, "sites": [["Fr", "2c", "1/3", "2/3", 0], ["Yb", "1b", 0, 0, 0.5], ["F", "3f", 0.1993, 0, 0], ["F", "3g", 0.7025, 0, 0.5]], "relaxed_in": "r²SCAN", "starting_structure": "a guess, made by putting other elements into another crystal's structure, with its cell estimated from like compounds, by learned potentials and a fit to DFT's volumes"}, "ground_state": {"method": "r²SCAN", "program": "dft", "energy_above_hull_meV_per_atom": 73}, "notes_on_the_results": {"notes": ["By their coarse meshes of k-points, the list's energies can be several meV off.", "The magnetic order is undecided, since the lowest states are too close to rank with confidence. One of them has a net moment of 2.0 μB per formula unit, and the values are for another. Spins are parallel out to 3.71 Å, and opposed in 2/3 of the Yb–Yb pairs at 7.25 Å and in none at 7.42 Å. The spins form alternating (100) layers, 6.3 Å apart.", "This is the lowest state found from 17 collinear starts. The list's distances and energies, per Yb, are from rougher runs with fewer k-points, on one structure close to the final one. With the two compared states relaxed and with the full k-points, this state lies 1.7 meV per Yb below parallel spins. The list leaves out further states, from +70 up.", "The starting structure's symmetry leaves electrons in a partly filled degenerate level, so strains that split it were tried too, and led to this state. Parallel spins weren't found with the same distortion, so the small difference between the two may hold more than a coupling of the spins.", "Spin–orbit coupling, which the search of orders leaves out, splits an f shell's levels by itself, so the real crystal may gain nothing by distorting.", "A distortion to a lower symmetry strains the crystal by up to 0.9% and shifts atoms by up to 0.09 Å, which is averaged out in the structure that is given. Before that averaging, Yb has 9 F at 2.13 to 2.41 Å.", "With an open 4f shell on Yb, the crystal may really have a gap: in our tests r²SCAN left none in NaYbS₂, to which HSE06 gave 2.2 eV."]}}